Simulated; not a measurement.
{"formula": "CuCo3Sn2S8", "space_group": "Imm2", "property": "band gap", "method": {"name": "HSE06, without phonons or spin–orbit coupling", "program": "dft", "known_error": "In our tests HSE06 and r²SCAN disagreed on which magnets are half-metals, as on Co₂MnSi and Co₂FeSi, and we have no test of one spin's gap against measurement."}, "notes": ["HSE06 exaggerates a metal's splitting of the spins, and can make a half-metal of one that really has no such gap, or no moments.", "The calculation keeps the crystal's symmetry, so it could miss a gap that needs orbitals or charges to order, or atoms to pair.", "The remaining notes are on the crystal's structure and ground state.", "r²SCAN can give a metal moments that are too large, or that the real one lacks, and can choose the wrong order."], "caution": "Some of these results are doubtful; see the notes after them.", "values": {"band_gap_eV": 0.0, "gap_of_one_spin_eV": 1.39}, "structure": {"cell": {"a": 6.995, "b": 7.194, "c": 9.905}, "sites": [["Cu", "2a", 0, 0, 0], ["Co", "2b", 0, 0.5, 0.2699], ["Co", "4c", 0.2516, 0, 0.3838], ["Sn", "4d", 0, 0.2505, 0.6343], ["S", "4c", 0.2461, 0, 0.1515], ["S", "4c", 0.2556, 0, 0.6165], ["S", "4d", 0, 0.2155, 0.3788], ["S", "4d", 0, 0.2817, 0.8869]], "relaxed_in": "r²SCAN", "starting_structure": "a calculated one from the Materials Project"}, "ground_state": {"method": "r²SCAN", "program": "dft", "energy_above_hull_meV_per_atom": 38, "band_gap_eV": 0.0, "band_gap_with_spin_orbit_eV": 0.0, "magnetic_order": "ferromagnetic", "kind_of_order_is_decided_in_this_method": false}, "notes_on_the_results": {"notes": ["It is a half-metal in HSE06: the majority spin has a gap of 1.39 eV, with the Fermi level about 0.9 eV above the gap's lower edge.", "HSE06's state is the lower of two that were found with the d or f orbitals filled differently, by 8 meV per atom.", "In r²SCAN it is a half-metal too.", "The remaining notes are on the crystal's structure and ground state.", "The magnetic order is undecided, since the lowest states are too close to rank with confidence.", "The ground state's bands, in r²SCAN, touch or overlap only slightly, and that functional can close a real gap."]}, "run_times": {"this_property": ["HSE06 single point with band energies, 2 runs (14 atoms, 4×4×4 k-mesh, bands at 6 k-points, spin-polarised): 2.0 to 2.1 min each on 16 vCPUs (AMD EPYC).", "PBEsol+U single point, 6 runs (14 atoms, 16 k-points, spin-polarised): 12 to 19 s each on 4 vCPUs (AMD EPYC), summing to 94 s.", "PBEsol+U search for the lowest filling of the orbitals (14 atoms, 16 k-points, spin-polarised, light settings): 78 s on 4 vCPUs (AMD EPYC).", "Together these used 77 vCPU-minutes."]}}